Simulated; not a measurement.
{"material": "GaN with Y on 33.3% of the cation sites, as a (0001) film at +2% biaxial strain", "series": ["GaN with 16 X on cation sites, in a cell of 48 formula units, as a film at +2% strain: the element X changes", "GaN with n Y on cation sites, in a cell of 48 formula units, as a film at +2% strain: the number n changes", "GaN with 16 Y on cation sites, in a cell of 48 formula units, as a film: the strain changes"], "method": "Plane-wave PAW DFT in our DFT code, with static nuclei, in a neutral periodic cell of 48 formula units, Ga32Y16N48. Structures were searched with the learned potential PET-MAD, which also proposed the steps, and relaxed on r²SCAN+rVV10's forces at the k-point (¼, ¼, ¼). Values in r²SCAN, PBEsol and LDA are each relaxed again in that functional, on its own lattice, and HSE06's are single points on the r²SCAN+rVV10 structures. Energies, gaps and charges are taken on four k-points that include Γ, after a search for lower electronic states, which also tries spin in the main method, and in the others if the gap is narrow. A gap is between the last filled and the first empty level there, a defect's included. The smooth cutoff is centred at 570 eV, or 510 eV in HSE06. The film is a bulk cell with no surfaces, whose plane is held at this strain from the same composition's stress-free wurtzite phase (positive is tensile). Its height is free. The cations are in one fixed quasi-random arrangement. Coordinations are Hoppe's effective ones, with their weighted bond lengths. The dopants' and vacancies' sites aren't searched again in the reversed state, so it can differ in energy. Uniform reversal is a climbing elastic band on which the columns of atoms along c are held in step. The atoms are otherwise free. A barrier is its top over the starting state. That top wasn't tested for a second unstable direction, so a lower way may lie beside it. The polarisation is half the charge that a reversal moves along c, by Berry phases. Those phases, and the images' and the reversed state's energies, are at (¼, ¼, ¼). The steepest slope is the field along c at which the band's own path would run downhill throughout. Nothing is relaxed in a field, so it only estimates the intrinsic coercive field. Real films switch by nuclei and moving walls, at lower fields. The free path holds no atoms, and its barrier depends on the cell's size. It was searched with PET-MAD, on which its way between the saddles rests. The other methods have only the saddle that is highest in the main one.", "known_errors": ["The checks against measurements give mean differences, for r²SCAN+rVV10 unless another method is named. Our marks were set beforehand. A value's is in brackets, and changes between compositions or stresses have to be within 50% of their size, with 80% going the right way.", "The polarisation, against the remanent one of AlScN, AlBN, AlYN, AlGdN, GaScN and ZnMgO films: 7% off on 15 values (mark 10%); the changes are 37% off; 6 of 6 go the right way. This met our marks.", "The steepest slope of a uniform reversal's energy against its polarisation, in stress-free cells, against alloy films' coercive fields: 4.0 times as large on 9 values (mark 50%). This missed our marks. In clamped AlScN it's 6 times. Films switch by nuclei and moving walls.", "That slope's relative changes, against those of coercive fields: the changes are 39% off; 12 of 14 go the right way. This met our marks.", "Barriers have no measured values. Other dopants weren't checked, nor the effects of vacancies.", "VASP's r²SCAN+rVV10 differs by 1% on 6 barriers (of 228 meV per formula unit on average).", "In undoped crystals, on 24 barriers (of 409 meV per formula unit on average), the differences from the RPA are 3% for r²SCAN+rVV10, 4% for r²SCAN, 8% for PBEsol, 4% for LDA and 2% for HSE06.", "The free path is searched twice, the second time harder, and the lower sound one is kept. ", "Our DFT code warns that the Berry phases' mesh is coarse, but 2×2×4 k-points changed 7 polarisations by 0.2% at most.", "Another quasi-random arrangement of the dopants changed 12 uniform barriers by 4% on average, and 19 meV per formula unit at most."], "starting_state": {"r²SCAN+rVV10": {"a_A": 3.466, "c_A": 5.184, "c_over_a": 1.496, "mean_u": 0.4003, "least_and_most_buckling_of_a_column_A": [0.22, 0.67], "volume_per_cation_site_A3": 26.96, "by_element": {"Ga": {"coordination": 3.9, "bond_A": 1.987, "bader_charge_e": 1.6}, "Y": {"coordination": 4.1, "bond_A": 2.253, "bader_charge_e": 1.99}, "N": {"coordination": 3.6, "bond_A": 2.038, "bader_charge_e": -1.73}}, "mean_stress_in_the_plane_GPa": 4.6}, "gap_eV": {"r²SCAN+rVV10": 2.03, "HSE06": 2.8}}, "uniform_reversal": {"by the layered hexagonal structure": {"motion": "Each buckled layer flattens, and buckles the other way.", "barrier_meV_per_formula_unit": {"r²SCAN+rVV10": 253.4, "r²SCAN": 255.4, "PBEsol": 231.7, "LDA": 241.9, "HSE06": 256.8}, "polarisation_uC_per_cm2": {"r²SCAN+rVV10": 95.3, "r²SCAN": 95.7, "PBEsol": 95.2, "LDA": 96.5}, "steepest_slope_as_a_field_there_and_back_MV_per_cm": {"r²SCAN+rVV10": [23.5, 23.6], "r²SCAN": [23.8, 24.0], "PBEsol": [21.5, 21.6], "LDA": [22.6, 22.8]}, "reversed_state's_energy_meV_per_formula_unit": {"r²SCAN+rVV10": -0.3, "r²SCAN": -0.1, "PBEsol": -0.2, "LDA": -0.3}, "r²SCAN+rVV10": {"anions'_mean_travel_against_the_cations_A": 1.035, "effective_charge_of_an_anion_over_that_travel_e": -3.1, "images": {"charge_switched_uC_per_cm2": [0.0, 4.6, 14.4, 30.6, 50.5, 72.5, 95.7, 120.0, 142.4, 161.8, 177.1, 186.3, 190.7], "energy_meV_per_formula_unit": [0.0, 7.5, 36.4, 96.2, 171.2, 230.9, 253.3, 228.6, 165.2, 91.1, 34.9, 7.2, -0.3], "largest_force_left_eV_per_A": 0.03}}, "top": {"r²SCAN+rVV10": {"a_A": 3.466, "c_A": 4.963, "c_over_a": 1.432, "mean_u": 0.5006, "least_and_most_buckling_of_a_column_A": [-0.03, 0.04], "volume_per_cation_site_A3": 25.81, "by_element": {"Ga": {"coordination": 3.3, "bond_A": 1.936, "bader_charge_e": 1.62}, "Y": {"coordination": 4.4, "bond_A": 2.235, "bader_charge_e": 1.98}, "N": {"coordination": 3.1, "bond_A": 1.99, "bader_charge_e": -1.74}}, "mean_stress_in_the_plane_GPa": -6.0}, "gap_eV": {"r²SCAN+rVV10": 1.7, "HSE06": 2.42}}}}, "lowest_free_path_found": {"search": "PET-MAD relaxed 10 paths, towards 1 reversed state. The one that was kept, by its r²SCAN+rVV10 top, began as the route by the layered hexagonal structure, taken by single columns. It has 18 high summits in PET-MAD, of which r²SCAN+rVV10 refined 1.", "barrier_meV_per_formula_unit": {"r²SCAN+rVV10": 50.4, "r²SCAN": 46.8, "PBEsol": 48.1, "LDA": 51.5, "HSE06": 45.1}, "r²SCAN+rVV10": {"barrier_eV_per_cell": 2.42, "barrier_over_the_lowest_uniform_one": 0.2, "columns_at_the_top": {"under a fifth of the way": 9, "on their way": 2, "over four fifths of the way": 13}}, "top": {"r²SCAN+rVV10": {"a_A": 3.466, "c_A": 5.248, "c_over_a": 1.514, "mean_u": 0.518, "least_and_most_buckling_of_a_column_A": [-0.7, 0.67], "volume_per_cation_site_A3": 27.29, "by_element": {"Ga": {"coordination": 3.9, "bond_A": 1.979, "bader_charge_e": 1.61}, "Y": {"coordination": 4.2, "bond_A": 2.261, "bader_charge_e": 2.0}, "N": {"coordination": 3.5, "bond_A": 2.03, "bader_charge_e": -1.74}}, "mean_stress_in_the_plane_GPa": 4.0}, "gap_eV": {"r²SCAN+rVV10": 1.8, "HSE06": 2.55}}}, "changes": {"from": "GaN with Y on 33.3% of the cation sites, as a (0001) film at 0% biaxial strain", "the barrier to uniform reversal by the layered hexagonal structure, in meV per formula unit": {"r²SCAN+rVV10": -74.0, "r²SCAN": -67.4, "PBEsol": -74.3, "LDA": -79.9, "HSE06": -69.2, "methods_agree_on_the_sign": "yes"}, "the barrier on the lowest free path found, in meV per formula unit": {"r²SCAN+rVV10": -0.1, "r²SCAN": 1.2, "PBEsol": -0.2, "LDA": -0.7, "HSE06": 2.2, "methods_agree_on_the_sign": "too close to tell"}, "the polarisation that reverses by the layered hexagonal structure, in μC/cm²": {"r²SCAN+rVV10": -10.8, "r²SCAN": -10.3, "PBEsol": -10.9, "LDA": -11.3, "methods_agree_on_the_sign": "yes"}}, "r²SCAN+rVV10_structure_at_the_top_by_the_layered_hexagonal_structure": {"cell_A": [[10.397, 0.0, 0.0], [0.0, 12.005, 0.0], [0.0, 0.0, 9.925]], "fractional_positions": {"Ga": "0.0017 0.0287 0.9696; 0.1608 0.2535 0.9683; 0.9985 0.1572 0.2510; 0.9911 0.0048 0.4783; 0.1554 0.2512 0.4799; 0.9885 0.1734 0.6986; 0.1505 0.4174 0.7109; 0.9966 0.6809 0.2176; 0.1568 0.9267 0.2337; 0.9837 0.5003 0.4727; 0.9913 0.6702 0.7215; 0.1584 0.9252 0.7165; 0.3305 0.1637 0.2286; 0.4983 0.3996 0.2414; 0.5103 0.2429 0.4832; 0.3358 0.4933 0.9727; 0.5058 0.7312 0.9626; 0.5098 0.9200 0.2280; 0.5135 0.7486 0.4870; 0.5121 0.9091 0.7215; 0.8369 0.2516 0.9795; 0.6712 0.1562 0.2362; 0.6762 0.9948 0.4836; 0.8269 0.2457 0.4715; 0.6778 0.1632 0.7245; 0.8361 0.4155 0.7134; 0.6604 0.4967 0.9806; 0.8400 0.9251 0.2259; 0.6729 0.4976 0.4748; 0.8289 0.7531 0.4813; 0.6836 0.6685 0.7175; 0.8425 0.9242 0.7205", "Y": "0.1576 0.4064 0.2265; 0.9948 0.4960 0.9618; 0.1631 0.7645 0.9726; 0.1515 0.7546 0.4728; 0.3367 0.9966 0.9796; 0.5050 0.2523 0.9884; 0.3437 0.0012 0.4722; 0.3235 0.1718 0.7240; 0.5162 0.4161 0.7237; 0.3402 0.6649 0.2225; 0.3337 0.4859 0.4767; 0.3354 0.6686 0.7239; 0.6718 0.9993 0.9685; 0.8256 0.4084 0.2322; 0.8278 0.7617 0.9639; 0.6716 0.6674 0.2338", "N": "0.9953 0.0026 0.2381; 0.1638 0.2237 0.2452; 0.9920 0.1664 0.4801; 0.1363 0.4127 0.4624; 0.0018 0.0113 0.7104; 0.1382 0.2616 0.7047; 0.9991 0.1857 0.9705; 0.1816 0.4099 0.9805; 0.9902 0.5259 0.2146; 0.1556 0.7632 0.2244; 0.9744 0.6570 0.4927; 0.1507 0.9343 0.4612; 0.9946 0.5013 0.7239; 0.1493 0.7643 0.7197; 0.9976 0.6703 0.9486; 0.1462 0.9421 0.9892; 0.3429 0.0007 0.2281; 0.4991 0.2379 0.2291; 0.3346 0.1876 0.4865; 0.5239 0.4012 0.4899; 0.3342 0.9825 0.7224; 0.5210 0.2349 0.7391; 0.3144 0.1757 0.9652; 0.4992 0.4296 0.9680; 0.3452 0.4805 0.2411; 0.5036 0.7687 0.2334; 0.3476 0.6738 0.4776; 0.5259 0.9071 0.4945; 0.3148 0.4852 0.7109; 0.5262 0.7472 0.7170; 0.3420 0.6535 0.9726; 0.5046 0.8852 0.9562; 0.6714 0.9953 0.2279; 0.8356 0.2275 0.2493; 0.6654 0.1562 0.4642; 0.8307 0.4117 0.4709; 0.6753 0.0026 0.7250; 0.8278 0.2530 0.7021; 0.6891 0.1729 0.9968; 0.8102 0.4072 0.9760; 0.6433 0.4870 0.2423; 0.8479 0.7694 0.2229; 0.6729 0.6640 0.4705; 0.8361 0.9154 0.4902; 0.6938 0.5129 0.7123; 0.8342 0.7597 0.7239; 0.6593 0.6512 0.9809; 0.8601 0.9384 0.9573"}}, "run_times": ["one route's r²SCAN+rVV10 relaxations and elastic bands in our DFT code, with starts and steps from PET-MAD (96 atoms): 1,013 s on 8 vCPUs (Intel Xeon).", "a search for paths with PET-MAD, and its r²SCAN+rVV10 saddles in our DFT code, 2 runs (96 atoms): 3,176 to 5,418 s each on 16 vCPUs (Intel Xeon).", "r²SCAN+rVV10 single points in our DFT code, with a search for lower electronic states and Bader charges (96 atoms): 487 s on 8 vCPUs (AMD EPYC).", "the phases, bands and saddle relaxed again in r²SCAN, in our DFT code, with steps from PET-MAD (96 atoms): 1,101 s on 8 vCPUs (Intel Xeon).", "r²SCAN single points in our DFT code, with a search for lower electronic states (96 atoms): 460 s on 8 vCPUs (Intel Xeon).", "the phases, bands and saddle relaxed again in PBEsol, in our DFT code, with steps from PET-MAD (96 atoms): 1,540 s on 8 vCPUs (Intel Xeon).", "PBEsol single points in our DFT code, with a search for lower electronic states (96 atoms): 123 s on 8 vCPUs (Intel Xeon).", "the phases, bands and saddle relaxed again in LDA, in our DFT code, with steps from PET-MAD (96 atoms): 948 s on 8 vCPUs (Intel Xeon).", "LDA single points in our DFT code, with a search for lower electronic states (96 atoms): 141 s on 8 vCPUs (Intel Xeon).", "HSE06 single points in our DFT code, with a search for lower electronic states (96 atoms): 1,893 s on 16 vCPUs (Intel Xeon).", "r²SCAN+rVV10 single points in our DFT code, with a search for lower electronic states and Berry phases (96 atoms): 764 s on 8 vCPUs (Intel Xeon).", "r²SCAN single points in our DFT code, with a search for lower electronic states and Berry phases (96 atoms): 705 s on 8 vCPUs (Intel Xeon).", "PBEsol single points in our DFT code, with a search for lower electronic states and Berry phases (96 atoms): 305 s on 8 vCPUs (Intel Xeon).", "LDA single points in our DFT code, with a search for lower electronic states and Berry phases (96 atoms): 569 s on 8 vCPUs (Intel Xeon)."]}